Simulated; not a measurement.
{"formula": "Ta4Ru5In", "space_group": "P4/mmm", "property": "optical response and colour of a metal", "method": {"name": "r²SCAN", "program": "dft", "known_error": "In our tests on 21 metals, its reflectance near 633 nm missed the measured one by 4 percentage points in the median, but by 19 to 28 in copper, TiN and AuAl₂, and in an earlier test by 38 in VN."}, "notes": ["The spectrum is that of independent particles, without local fields or spin–orbit coupling. The free electrons' damping isn't calculated, but taken as 0.1 eV. The transitions between bands are smeared by 0.1 eV, and their lifetimes, which would smooth peaks and dips, are left out.", "A reflectance is a flat surface's at normal incidence, and the colour is that of its mirror reflection in daylight. They and ε are means over polarisations. The film is free-standing and has that mean ε, and the sunlight is AM1.5G. The sphere is far smaller than the wavelength, and a value for a range is a mean over photon energy.", "These are the figures of the magnetic order that is given, and can change much with that order. The plasma energy and colour can be far off if the moments are false.", "The lowest plasmon is taken as the first energy at which ε₁ rises through zero with an ε₂ under 2, or under 5 if that zero is sharp. The strongest peak of energy loss can lie far higher. Over 8 eV ε₁ often grazes zero, so the plasmon can be many eV wide, and another zero could have counted. Its energy hasn't been tested against measurement.", "The remaining notes are on the crystal's structure and ground state.", "The magnetic orders were compared without spin–orbit coupling, which is strong on Ru, and can change which is lowest.", "r²SCAN can give a metal moments that are too large, or that the real one lacks, and can choose the wrong order."], "caution": "The crystal's structure or ground state is in some doubt; see the notes after the results.", "values": {"unscreened_plasma_energy_of_free_electrons_eV": 3.87, "least_unscreened_plasma_energy_over_polarisations_eV": 1.16, "polarisation_of_plasmon_and_onset": "across c", "lowest_plasmon_eV": 16.48, "interband_onset_eV": null, "reflectance_percent": {"450 nm": 53, "550 nm": 52, "633 nm": 48, "650 nm": 48}, "permittivity_at_633_nm": {"ε1": 15, "ε2": 19}, "interband_ε2": {"0.5 eV": 59, "0.75 eV": 43, "1 eV": 27, "1.25 eV": 21, "1.5 eV": 16, "2 eV": 19, "3 eV": 27, "5 eV": 14}, "colour_CIELAB": {"L*": 77, "a*": -2, "b*": -2, "C*": 3}, "sunlight_absorbed_by_an_opaque_piece_percent": 45, "daylight_through_a_10_nm_film_percent": 17, "width_of_hyperbolic_range_eV": 0.0, "absorption_of_a_small_sphere_in_water_um2_per_um3": {"400 to 700 nm": 7.5, "700 to 1350 nm": 5.6}, "mean_interband_ε2_from_800_to_2500_nm": 31}, "structure": {"cell": {"a": 3.182, "c": 15.712}, "sites": [["Ta", "2g", 0, 0, 0.0988], ["Ta", "2g", 0, 0, 0.2984], ["Ru", "1c", 0.5, 0.5, 0], ["Ru", "2h", 0.5, 0.5, 0.1982], ["Ru", "2h", 0.5, 0.5, 0.3906], ["In", "1b", 0, 0, 0.5]], "relaxed_in": "r²SCAN", "starting_structure": "a calculated one from the Alexandria database"}, "ground_state": {"method": "r²SCAN", "program": "dft", "energy_above_hull_meV_per_atom": 60, "magnetic_order": "ferromagnetic", "kind_of_order_is_decided_in_this_method": false}, "notes_on_the_results": {"notes": ["The free electrons' plasma energy is 3.87 eV (4.7 across c and 1.2 along c). The plasmon is given for light polarised across c, where the crystal conducts best. That polarisation's ε₁ first rises through zero at 1.23 eV, but with an ε₂ of 17 that is too damped to count as a plasmon. The lowest zero that is sharp, or has little loss, is the plasmon at 16.48 eV.", "Up to 8 eV, the mean ε₂ of the transitions between bands has a local peak of 28 at 3.1 eV. For light polarised across c, the ε₂ of the transitions between bands is already over 1 at 0.3 eV, the lowest energy that is looked at, so no onset is given. A clear window, in which it stays under 1 just above the plasmon, is looked for only where the plasmon lies under 5 eV.", "At 633 nm, depending on the polarisation, it reflects 47% across c and 51% along c, a contrast of 4 points.", "Between 0.5 and 5 eV, a small sphere of it in water absorbs with its most prominent peak at 1.40 eV, where its cross-section for each volume is 7.0 μm² per μm³ and ε is 4.3 + 15i for the polarisation that absorbs most. By 5 eV that cross-section has risen further, to 39. The sphere's plasmon needs ε₁ near −3.5 and a small ε₂.", "From 0.3 eV, the lowest energy that is looked at, to 0.91 eV, ε₁ is negative for one polarisation and positive for another, and that is the widest of several such stretches. But to count as hyperbolic it has to be larger in size than ε₂ in both, and no such range is 0.05 eV wide. Within that stretch it comes nearest at 0.40 eV, where ε is −129 + 103i across c and 61 + 68i along c.", "The remaining notes are on the crystal's structure and ground state.", "The magnetic order is undecided, since the lowest states are too close to rank with confidence."]}, "run_times": {"this_property": ["r²SCAN single point with independent-particle optics (10 atoms, 576 k-points, 288-point k-mesh for the optics, 172 bands, k·p interpolation between the k-points, spin-polarised): 80 s on 16 vCPUs (AMD EPYC)."]}}